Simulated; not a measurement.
{"formula": "La2PdAl4Ge2", "space_group": "I4/mmm", "property": "optical response and colour of a metal", "method": {"name": "r²SCAN", "program": "dft", "known_error": "In our tests on 21 metals, its reflectance near 633 nm missed the measured one by 4 percentage points in the median, but by 19 to 28 in copper, TiN and AuAl₂, and in an earlier test by 38 in VN."}, "notes": ["The spectrum is that of independent particles, without local fields or spin–orbit coupling. The free electrons' damping isn't calculated, but taken as 0.1 eV. The transitions between bands are smeared by 0.1 eV, and their lifetimes, which would smooth peaks and dips, are left out.", "A reflectance is a flat surface's at normal incidence, and the colour is that of its mirror reflection in daylight. They and ε are means over polarisations. The film is free-standing and has that mean ε, and the sunlight is AM1.5G. The sphere is far smaller than the wavelength, and a value for a range is a mean over photon energy. The dip is the lowest clear local minimum from 390 to 750 nm, and its place is only rough.", "r²SCAN misplaces the f levels of La, so the transitions from or to them are unreliable.", "The lowest plasmon is taken as the first energy at which ε₁ rises through zero with an ε₂ under 2, or under 5 if that zero is sharp. The strongest peak of energy loss can lie far higher. Over 8 eV ε₁ often grazes zero, so the plasmon can be many eV wide, and another zero could have counted. Its energy hasn't been tested against measurement."], "values": {"unscreened_plasma_energy_of_free_electrons_eV": 3.67, "least_unscreened_plasma_energy_over_polarisations_eV": 1.96, "polarisation_of_plasmon_and_onset": "across c", "lowest_plasmon_eV": 14.4, "interband_onset_eV": null, "reflectance_percent": {"450 nm": 49, "550 nm": 43, "633 nm": 44, "650 nm": 45}, "permittivity_at_633_nm": {"ε1": 5.8, "ε2": 15}, "dip_in_reflectance": {"wavelength_nm": 570, "reflectance_percent": 42}, "interband_ε2": {"0.5 eV": 15, "0.75 eV": 17, "1 eV": 20, "1.25 eV": 23, "1.5 eV": 23, "2 eV": 14, "3 eV": 19, "5 eV": 9.1}, "colour_CIELAB": {"L*": 72, "a*": 1, "b*": -6, "C*": 6}, "sunlight_absorbed_by_an_opaque_piece_percent": 49, "daylight_through_a_10_nm_film_percent": 28, "width_of_hyperbolic_range_eV": 0.12, "absorption_of_a_small_sphere_in_water_um2_per_um3": {"400 to 700 nm": 11, "700 to 1350 nm": 5.8}, "mean_interband_ε2_from_800_to_2500_nm": 20}, "structure": {"cell": {"a": 4.34, "c": 20.093}, "sites": [["La", "4e", 0, 0, 0.1841], ["Pd", "2a", 0, 0, 0], ["Al", "8g", 0, 0.5, 0.0674], ["Ge", "4e", 0, 0, 0.3443]], "relaxed_in": "r²SCAN", "starting_structure": "a calculated one, made by putting other elements into a structure from the Materials Project or the Crystallography Open Database and relaxing it with the learned potential PET-OMat"}, "ground_state": {"method": "r²SCAN", "program": "dft", "energy_above_hull_meV_per_atom": 36, "magnetic_order": "none"}, "notes_on_the_results": {"notes": ["The free electrons' plasma energy is 3.67 eV (4.3 across c and 2.0 along c). The plasmon is given for light polarised across c, where the crystal conducts best. That polarisation's ε₁ first rises through zero at 0.95 eV, but with an ε₂ of 19 that is too damped to count as a plasmon. The lowest zero that is sharp, or has little loss, is the plasmon at 14.40 eV.", "Up to 8 eV, the mean ε₂ of the transitions between bands has local peaks of 24 at 1.2 eV and 19 at 2.8 eV. For light polarised across c, the ε₂ of the transitions between bands is already over 1 at 0.3 eV, the lowest energy that is looked at, so no onset is given. A clear window, in which it stays under 1 just above the plasmon, is looked for only where the plasmon lies under 5 eV.", "At 633 nm, depending on the polarisation, it reflects 42% across c and 48% along c, a contrast of 6 points.", "The absorption of a small sphere of it in water has no strong, clear peak between 0.5 and 5 eV, but rises to 59 μm² per μm³ by 5 eV. The sphere's plasmon needs ε₁ near −3.5 and a small ε₂.", "From 0.45 eV to 0.57 eV the crystal is hyperbolic: ε₁ is negative for one polarisation and positive for another, and in both larger in size than ε₂. The loss matters least at 0.48 eV, where ε is −55 + 36i across c and 13 + 7.7i along c. Its lower end is set by the positive ε₁, and just beyond it ε is 8.2 + 9.1i along c. Its upper end is set by the negative ε₁, and just beyond it ε is −31 + 31i across c."]}, "run_times": {"this_property": ["r²SCAN single point with independent-particle optics (9 atoms, 400 k-points, 200-point k-mesh for the optics, 125 bands, k·p interpolation between the k-points): 69 s on 4 vCPUs (AMD EPYC)."]}}